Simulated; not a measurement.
{"formula": "MnIr", "space_group": "P4/mmm", "property": "surface energy and work function", "of": {"face": "(1 0 0)", "terminations": ["Mn, with Ir at 1.37 Å beneath it as cut", "Ir, with Mn at 1.37 Å beneath it as cut"]}, "method": {"name": "r²SCAN on a slab", "program": "dft", "known_error": "In our r²SCAN tests on four faces of Fe and Ni, work functions were 0.25 to 1.0 eV too low, and Fe's mean surface energy matched measurement; other magnets' are untested."}, "notes": ["The slab was started in the crystal's magnetic order, and no other was tried at the face.", "The surface stress is rough: in our test on one face of a metal, it went from 0.8 to 1.9 N/m with the mesh and the thickness.", "The moments are sizes, for each element's outermost atoms, however deep those lie. Each is within a sphere whose radius is about 0.4 of its atom's shortest bond, so a change in that bond at the face changes the value by that alone.", "The cut breaks 40.4 Mn–Ir (2.65 Å), 10.1 Ir–Ir (2.74 Å) and 10.1 Mn–Mn (2.74 Å) bonds per nm², for the two new faces together.", "The slab's two sides differ, so its energy and stress are their means, and any pair of numbers is in the order of the terminations.", "The slab is bare and stoichiometric. A learned potential (PET-OMat) chose its cut and starting positions, from which r²SCAN relaxed it, with its middle held. A reconstruction may have been missed, and no other thickness was tried.", "The values leave out spin–orbit coupling.", "The remaining notes are on the crystal's structure and ground state.", "r²SCAN can give a metal moments that are too large, or that the real one lacks, and can choose the wrong order.", "r²SCAN's large moments on Mn made several metals' volumes over 5% too large in our tests."], "values": {"mean_surface_energy_J_per_m2": 2.67, "work_function_eV": [3.78, 4.49], "mean_tensile_surface_stress_averaged_over_directions_N_per_m": 1.0, "outer_atoms_move_out_from_slab_middle_A": [{"Mn": -0.07}, {"Ir": -0.11}], "moment_within_spheres_of_topmost_atoms_μB": [{"Mn": 3.92}, {"Mn": 3.42}], "their_moment_within_spheres_in_the_crystal_μB": [{"Mn": 3.42}, {"Mn": 3.42}]}, "structure": {"cell": {"a": 2.739, "c": 3.613}, "sites": [["Mn", "1a", 0, 0, 0], ["Ir", "1d", 0.5, 0.5, 0.5]], "relaxed_in": "r²SCAN", "starting_structure": "a measured one from the Crystallography Open Database", "slab": {"atoms": 16, "thickness_A": 11.0, "surface_cell": {"a": 3.61, "b": 5.48, "gamma": 90.0}}}, "ground_state": {"method": "r²SCAN", "program": "dft", "energy_above_hull_meV_per_atom": 0, "magnetic_order": "antiferromagnetic"}, "notes_on_the_results": {"notes": ["Another cut of this face gives 2.9 J/m²."]}, "run_times": {"this_property": ["The learned potential PET-OMat, first guess at the structure, which DFT may not use (4 atoms): 22 s on 4 vCPUs (Intel Xeon).", "The learned potential PET-OMat, screening and relaxations of candidate slabs, 3 runs (at most 96 atoms): from 29 s (1 face) to 87 s (12 faces) on 16 vCPUs, summing to 2.4 min.", "r²SCAN relaxation in a fixed cell, 5 runs (spin-polarised, cell with vacuum): from 92 s (20 atoms, 49 k-points, 5 steps) to 3.6 min (32 atoms, 35 k-points, 5 steps) on 16 vCPUs, summing to 13 min.", "r²SCAN single point, 7 runs (spin-polarised): from 13 s (8 atoms, 1,800 k-points) to 2.1 min (32 atoms, 80 k-points, cell with vacuum) on 16 vCPUs (AMD EPYC), summing to 8.0 min.", "r²SCAN single point, 3 runs (4 atoms, spin-polarised): from 29 s (3,528 k-points) to 80 s (3,630 k-points) on 4 vCPUs (AMD EPYC), summing to 3.1 min.", "Together these used 6.4 vCPU-hours.", "These runs were for 5 cuts of its faces together."]}}